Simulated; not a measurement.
{"formula": "Ag7AsS6", "space_group": "P2_13", "property": "refractive index and optical absorption", "method": {"name": "r²SCAN by independent particles, moved to HSE06's gap, without excitons, local fields, phonons or spin–orbit coupling", "program": "dft", "known_error": "In our tests on 54 crystals with direct gaps over 1.2 eV, it missed the refractive index measured below the gap by 3% on average, while Abbe numbers were about a quarter too high, and absorption near the edge was often only half the measured."}, "notes": ["The onsets share the error of HSE06's gap. In our tests on 80 compounds of Cu or Ag, HSE06 missed the measured gap by 0.35 eV on average, and was usually too narrow.", "The remaining notes are on the crystal's structure and ground state.", "r²SCAN puts Cu's and Ag's filled d levels too high, so such a compound's gap is typically 0.6 to 1.1 eV too narrow, and can close."], "caution": "Some of these results are doubtful; see the notes after them.", "values": {"refractive_index_at_long_wavelengths": 2.69, "electronic_permittivity": 7.23, "refractive_index_at_589_nm": 2.99, "abbe_number": null, "onset_of_direct_absorption_at_1_per_μm_eV": 1.52, "onset_above_band_gap_eV": 0.02, "onset_of_direct_absorption_at_10_per_μm_eV": 2.62, "direct_absorption_at_589_nm_per_μm": 2.0, "efficiency_of_an_ideal_solar_cell_0.5_μm_thick_by_direct_absorption_percent": 29.0}, "structure": {"cell": {"a": 10.512}, "sites": [["Ag", "4a", 0.3491, 0.3491, 0.3491], ["Ag", "12b", 0.013, 0.2793, 0.0096], ["Ag", "12b", 0.074, 0.8993, 0.7356], ["As", "4a", 0.748, 0.748, 0.748], ["S", "4a", 0.2171, 0.2171, 0.2171], ["S", "4a", 0.4818, 0.4818, 0.4818], ["S", "4a", 0.869, 0.869, 0.869], ["S", "12b", 0.1298, 0.1216, 0.8632]], "relaxed_in": "r²SCAN", "starting_structure": "a measured one from the Crystallography Open Database"}, "ground_state": {"method": "r²SCAN", "program": "dft", "energy_above_hull_meV_per_atom": 0, "magnetic_order": "none"}, "notes_on_the_results": {"notes": ["Every transition is moved up by 0.67 eV, which makes the least direct gap 1.50 eV, as in HSE06. That is also its band gap.", "The transition across r²SCAN's least direct gap, at Γ, is allowed: its Kane energy 2|p|²/m is 1.6 eV, as a mean over polarisations. That is summed over the 3 transitions within about 0.03 eV of the lowest.", "Up to 9 eV, the mean ε₂, smoothed, has peaks of 8.5 at 5.3 eV and 6.9 at 8.1 eV.", "Light of 589 nm lies above the direct gap, so the index there is the real part of a complex one, which we haven't tested and which can change fast with the wavelength. The index rises by 0.1579 from 656 to 486 nm, for an Abbe number of 12.7, which doesn't count, since the crystal absorbs at or near those wavelengths.", "Sunlight (AM1.5G) offers 29.0 mA/cm² above the band gap of 1.50 eV, of which a film 500 nm thick on a mirror, with no reflection at its front, absorbs 26.2. With only the radiative loss of a perfect absorber with that gap, a film's efficiency would be 29.0%.", "Spin–orbit coupling, which is left out, narrows the band gap by 0.06 eV, and may move the onsets by as much."]}, "run_times": {"this_property": ["HSE06 single point with band energies (56 atoms, 4 k-points, bands at 1 k-point): 5.1 min on 32 vCPUs (AMD EPYC).", "r²SCAN single point with independent-particle optics, 2 runs (56 atoms, 32 k-points): 75 s (1 k-point for the optics, 78 empty bands) and 25 min (220 empty bands) on 16 vCPUs.", "Together these used 9.8 vCPU-hours."]}}